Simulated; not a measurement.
{"formula": "HfPd6Au", "space_group": "P4/mmm", "property": "optical response and colour of a metal", "method": {"name": "r²SCAN", "program": "dft", "known_error": "In our tests on 21 metals, its reflectance near 633 nm missed the measured one by 4 percentage points in the median, but by 19 to 28 in copper, TiN and AuAl₂, and in an earlier test by 38 in VN."}, "notes": ["The spectrum is that of independent particles, without local fields or spin–orbit coupling. The free electrons' damping isn't calculated, but taken as 0.1 eV. The transitions between bands are smeared by 0.1 eV, and their lifetimes, which would smooth peaks and dips, are left out.", "A reflectance is a flat surface's at normal incidence, and the colour is that of its mirror reflection in daylight. They and ε are means over polarisations. The film is free-standing and has that mean ε, and the sunlight is AM1.5G. The sphere is far smaller than the wavelength, and a value for a range is a mean over photon energy. The dip is the lowest clear local minimum from 390 to 750 nm, and its place is only rough.", "The lowest plasmon is taken as the first energy at which ε₁ rises through zero with an ε₂ under 2, or under 5 if that zero is sharp. The strongest peak of energy loss can lie far higher. Over 8 eV ε₁ often grazes zero, so the plasmon can be many eV wide, and another zero could have counted. Its energy hasn't been tested against measurement."], "values": {"unscreened_plasma_energy_of_free_electrons_eV": 4.7, "least_unscreened_plasma_energy_over_polarisations_eV": 4.3, "polarisation_of_plasmon_and_onset": "across c", "lowest_plasmon_eV": 9.03, "interband_onset_eV": null, "reflectance_percent": {"450 nm": 60, "550 nm": 55, "633 nm": 51, "650 nm": 50}, "permittivity_at_633_nm": {"ε1": 7.9, "ε2": 22}, "dip_in_reflectance": {"wavelength_nm": 720, "reflectance_percent": 48}, "interband_ε2": {"0.5 eV": 56, "0.75 eV": 45, "1 eV": 44, "1.25 eV": 22, "1.5 eV": 17, "2 eV": 22, "3 eV": 18, "5 eV": 6.9}, "colour_CIELAB": {"L*": 79, "a*": -2, "b*": -5, "C*": 5}, "sunlight_absorbed_by_an_opaque_piece_percent": 40, "daylight_through_a_10_nm_film_percent": 17, "width_of_hyperbolic_range_eV": 0.0, "absorption_of_a_small_sphere_in_water_um2_per_um3": {"400 to 700 nm": 11, "700 to 1350 nm": 6.1}, "mean_interband_ε2_from_800_to_2500_nm": 35}, "structure": {"cell": {"a": 5.618, "c": 3.978}, "sites": [["Hf", "1a", 0, 0, 0], ["Pd", "2f", 0, 0.5, 0], ["Pd", "4k", 0.2471, 0.2471, 0.5], ["Au", "1c", 0.5, 0.5, 0]], "relaxed_in": "r²SCAN", "starting_structure": "a calculated one from the Alexandria database"}, "ground_state": {"method": "r²SCAN", "program": "dft", "energy_above_hull_meV_per_atom": 3, "magnetic_order": "none"}, "notes_on_the_results": {"notes": ["The free electrons' plasma energy is 4.70 eV (4.9 across c and 4.3 along c). The plasmon is given for light polarised across c, where the crystal conducts best. That polarisation's ε₁ first rises through zero at 1.52 eV, but with an ε₂ of 17 that is too damped to count as a plasmon. The lowest zero that is sharp, or has little loss, is the plasmon at 9.03 eV.", "Up to 8 eV, the mean ε₂ of the transitions between bands has a local peak of 27 at 2.4 eV. For light polarised across c, the ε₂ of the transitions between bands is already over 1 at 0.3 eV, the lowest energy that is looked at, so no onset is given. A clear window, in which it stays under 1 just above the plasmon, is looked for only where the plasmon lies under 5 eV.", "At 633 nm, depending on the polarisation, it reflects 52% across c and 49% along c, a contrast of 3 points.", "Between 0.5 and 5 eV, a small sphere of it in water absorbs with its most prominent peak at 1.53 eV, where its cross-section for each volume is 9.2 μm² per μm³ and ε is −0.52 + 17i for the polarisation that absorbs most. By 5 eV that cross-section has risen further, to 78. The sphere's plasmon needs ε₁ near −3.5 and a small ε₂.", "From 0.70 eV to 0.93 eV, ε₁ is negative for one polarisation and positive for another, and that is the widest of several such stretches. But to count as hyperbolic it has to be larger in size than ε₂ in both, and no such range is 0.05 eV wide. Within that stretch it comes nearest at 0.80 eV, where ε is −21 + 51i across c and 7.8 + 51i along c."]}, "run_times": {"this_property": ["r²SCAN single point with independent-particle optics (8 atoms, 448 k-points, 112-point k-mesh for the optics, 152 bands, k·p interpolation between the k-points): 92 s on 4 vCPUs (AMD EPYC)."]}}